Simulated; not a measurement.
{"formula": "La3SiN4F", "space_group": "Pnma", "property": "Seebeck coefficient against doping and temperature", "of": {"carriers": "holes"}, "method": {"name": "Boltzmann equation at a constant relaxation time, on r²SCAN's bands with spin–orbit coupling", "program": "The DFT code and BoltzTraP2 26.3.1", "known_error": "In our only tests with gaps over 1 eV in r²SCAN, on three oxides and TiCoSb, whose gaps reach 2.2 eV, it fell short of all 14 measured coefficients, typically by a third. Our checks add no k-points between the lines that a note describes, so a value can occasionally be off by several times what they show, above all where many bands cross near an edge, as in a supercell."}, "notes": ["Each mass is that of one parabolic band with as many holes and the same conductivity or Seebeck coefficient.", "The values without an axis are for grains of all orientations side by side.", "While one sign of carrier conducts, the coefficient depends on how the relaxation time changes with energy, and not on its length. The second set of values has scattering in proportion to the density of states, which in doped crystals missed measurements by more, nearly always falling short, and sometimes had the wrong sign.", "The highest power factor is sought among the dopings of 10¹⁷ to 10²¹ per cm³ that give the coefficient the carriers' own sign, and leave the Fermi level within 0.5 eV of the gap.", "Doping only moves the Fermi level in the static crystal's bands, which is crude at 10²¹ per cm³. Phonon drag and polarons are left out, and whether the crystal can be so doped or so heated isn't calculated.", "The remaining notes are on the crystal's structure and ground state.", "The gap in r²SCAN is typically 20 to 30% too narrow, by our tests."], "structure": {"cell": {"a": 9.936, "b": 7.739, "c": 6.9}, "sites": [["La", "4c", 0.0335, 0.25, 0.0861], ["La", "8d", 0.1624, 0.0253, 0.5995], ["Si", "4c", 0.3935, 0.25, 0.809], ["N", "4c", 0.2232, 0.25, 0.8731], ["N", "4c", 0.4925, 0.25, 0.0199], ["N", "8d", 0.0777, 0.5568, 0.1906], ["F", "4c", 0.2736, 0.25, 0.3378]], "relaxed_in": "r²SCAN", "starting_structure": "a calculated one from the Materials Project"}, "values": {"net_doping_per_cm3": [1e+18, 1e+19, 1e+20, 1e+21], "seebeck_coefficient_microvolt_per_K": {"300 K": [662, 464, 267, 80], "600 K": [717, 518, 320, 120], "900 K": [743, 544, 346, 144]}, "seebeck_coefficient_with_scattering_by_density_of_states_microvolt_per_K": {"300 K": [649, 451, 255, 81], "600 K": [710, 512, 313, 114], "900 K": [733, 534, 336, 131]}, "seebeck_coefficient_by_axis_microvolt_per_K": {"a": {"300 K": [665, 467, 271, 89], "600 K": [724, 526, 328, 127], "900 K": [752, 554, 355, 155]}, "b": {"300 K": [668, 469, 272, 82], "600 K": [720, 522, 323, 121], "900 K": [744, 545, 346, 143]}, "c": {"300 K": [645, 447, 248, 63], "600 K": [699, 501, 302, 106], "900 K": [733, 534, 336, 140]}}, "conductivity_over_relaxation_time_1e18_per_ohm_m_s": {"300 K": [0.016, 0.16, 1.6, 15], "600 K": [0.014, 0.14, 1.4, 13], "900 K": [0.012, 0.12, 1.2, 11]}, "conductivity_over_relaxation_time_by_axis_1e18_per_ohm_m_s": {"a": {"300 K": [0.0062, 0.062, 0.62, 6.0], "600 K": [0.0058, 0.058, 0.58, 5.5], "900 K": [0.0052, 0.052, 0.51, 4.7]}, "b": {"300 K": [0.032, 0.32, 3.2, 30], "600 K": [0.029, 0.29, 2.9, 27], "900 K": [0.025, 0.25, 2.5, 23]}, "c": {"300 K": [0.011, 0.11, 1.0, 7.6], "600 K": [0.008, 0.08, 0.79, 6.4], "900 K": [0.0064, 0.064, 0.63, 5.3]}}, "fermi_level_below_the_valence_band_top_eV": {"300 K": [-0.14, -0.08, -0.02, 0.08], "600 K": [-0.33, -0.21, -0.09, 0.07], "900 K": [-0.53, -0.36, -0.17, 0.04]}, "conductivity_mass_in_electron_masses": {"300 K": [1.7, 1.7, 1.7, 1.9], "600 K": [2.0, 2.0, 2.0, 2.2], "900 K": [2.3, 2.3, 2.3, 2.6]}, "seebeck_mass_in_electron_masses": {"300 K": [3.7, 3.7, 3.6, 2.8], "600 K": [2.8, 2.8, 2.8, 2.2], "900 K": [2.3, 2.3, 2.3, 1.9]}, "highest_power_factor_over_relaxation_time_1e10_W_per_m_K2_s": {"300 K": 14, "600 K": 22, "900 K": 25}, "doping_at_that_power_factor_per_cm3": {"300 K": 3e+20, "600 K": 5e+20, "900 K": 6e+20}, "seebeck_coefficient_at_that_power_factor_microvolt_per_K": {"300 K": 170, "600 K": 183, "900 K": 192}, "gap_of_these_bands_eV": 2.37}, "ground_state": {"method": "r²SCAN", "program": "dft", "energy_above_hull_meV_per_atom": 0, "magnetic_order": "none"}, "notes_on_the_results": {"notes": ["The bands have a gap of 2.37 eV, against a gap of 2.37 eV without spin–orbit coupling. r²SCAN puts empty f bands too low and filled ones too high, so these results would be unreliable if the narrow f bands of La lay near a band edge, which this calculation doesn't tell.", "Within 0.3 eV of their top, the valence bands have maxima at the zone-boundary point k = (0.5, 0, 0.5) (one valley, shared by 2 bands). Here k is in the reciprocal axes of the conventional cell. Valleys with a barrier of under 15 meV between them count as one. Where two bands cross, the interpolation can make the crossing look like a valley.", "The sums count the calculated bands' states within 1.2 eV of the band edges, with BoltzTraP2's limit on the Fermi function's argument (fd._FD_XMAX) set to 60. For the second set, our script finds the mean squared velocity at each energy in bins of 0.005 meV, on up to eight randomly shifted k-meshes.", "BoltzTraP2 interpolated the bands from 300 k-points that symmetry leaves distinct, and misses further points near the edges by about 2 meV. The crystal's lattice planes lie up to 9.9 Å apart, so each k-point near a band edge was put on a line of 12 across the zone, at right angles to those planes. As a check, the sums were repeated with lines of half as many, and with a Fourier series that is smoother from one line to the next, each time with other random shifts. That changes the given tables of Seebeck coefficients and conductivities by 5% or less, with a coefficient's size taken as at least 86 μV/K and at most 500."]}, "run_times": {"this_property": ["r²SCAN+SOC single point with band energies, 3 runs (36 atoms, 24 k-points): from 49 s (bands at 20 k-points) to 3.0 min (bands at 94 k-points) on 16 vCPUs (AMD EPYC), summing to 5.4 min.", "r²SCAN+SOC single point with band energies, 2 runs (36 atoms, 24 k-points): 3.0 min (bands at 90 k-points) and 3.1 min (bands at 91 k-points) on 16 vCPUs (Intel Xeon).", "BoltzTraP2, band interpolation and Boltzmann transport, 3 runs (36 atoms, 34 bands): from 21 s (198 irreducible k-points) to 22 s (300 irreducible k-points) on 4 vCPUs (AMD EPYC), summing to 64 s.", "BoltzTraP2, band interpolation and search for valleys (36 atoms, 34 bands, 125 irreducible k-points): 3 s on 4 vCPUs (Intel Xeon).", "Together these used 3.1 vCPU-hours."]}}